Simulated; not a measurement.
{"formula": "TlGeAsO6", "space_group": "P312", "property": "refractive index and optical absorption", "method": {"name": "r²SCAN by independent particles, moved to HSE06's gap, without excitons, local fields, phonons or spin–orbit coupling", "program": "dft", "known_error": "In our tests on 54 crystals with direct gaps over 1.2 eV, it missed the refractive index measured below the gap by 3% on average, while Abbe numbers were about a quarter too high, and absorption near the edge was often only half the measured."}, "notes": ["If p, d or f levels of Tl form a band edge, spin–orbit coupling mixes them, which can shrink the spread between polarisations.", "The onsets share the error of HSE06's gap. In our tests on 31 oxides and halides of Zn, Cd, Ga, In, Ge, Sn or Sb, HSE06's gap was nearly always narrower than the measured one, by 0.55 eV on average.", "The remaining notes are on the crystal's structure and ground state.", "The gap in r²SCAN is typically 20 to 30% too narrow, by our tests."], "values": {"refractive_index_at_long_wavelengths": 2.07, "electronic_permittivity": 4.29, "refractive_index_at_589_nm": 2.15, "refractive_index_at_589_nm_by_polarisation": {"across c": 2.13, "along c": 2.17}, "birefringence_at_long_wavelengths": 0.017, "birefringence_at_589_nm": 0.04, "abbe_number": null, "onset_of_direct_absorption_at_1_per_μm_eV": 2.73, "onset_above_band_gap_eV": 0.42, "onset_of_direct_absorption_at_10_per_μm_eV": 4.39, "direct_absorption_at_589_nm_per_μm": 0, "efficiency_of_an_ideal_solar_cell_0.5_μm_thick_by_direct_absorption_percent": 6.3}, "structure": {"cell": {"a": 4.918, "c": 4.746}, "sites": [["Tl", "1a", 0, 0, 0], ["Ge", "1d", "1/3", "2/3", 0.5], ["As", "1f", "2/3", "1/3", 0.5], ["O", "6l", 0.3766, 0.0075, 0.2845]], "relaxed_in": "r²SCAN", "starting_structure": "a calculated one from the Alexandria database"}, "ground_state": {"method": "r²SCAN", "program": "dft", "energy_above_hull_meV_per_atom": 0, "magnetic_order": "none"}, "notes_on_the_results": {"notes": ["Every transition is moved up by 1.12 eV, which makes the least direct gap 2.69 eV, as in HSE06. The band gap in HSE06 is 2.31 eV, and without phonons nothing is absorbed between the two.", "The transition across r²SCAN's least direct gap, at Γ, is allowed: its Kane energy 2|p|²/m is 1.50 eV, as a mean over polarisations (0.00 across c and 4.5 along c).", "Some polarisation reaches 1 per μm at 2.69 eV, and at 3.00 eV all of them do, a spread of 0.31 eV. By axis, it is first reached at 3.00 eV across c and 2.69 eV along c.", "Up to 10 eV, the mean ε₂, smoothed by 0.1 eV, has peaks of 4.5 at 5.7 eV and 2.5 at 7.4 eV.", "The mean index rises by 0.0759 from 656 to 486 nm, for an Abbe number of 15.1, which doesn't count, since the crystal absorbs at or near those wavelengths.", "Sunlight (AM1.5G) offers 8.8 mA/cm² above the band gap of 2.31 eV, of which a film 500 nm thick on a mirror, with no reflection at its front, absorbs 3.5 by direct transitions. With only the radiative loss of a perfect absorber with that gap, a film's efficiency would be 6.3%. With so indirect a gap a real film also absorbs with a phonon's help, as silicon does, and could be far more efficient."]}, "run_times": {"this_property": ["HSE06 single point with band energies (9 atoms, 150 k-points, bands at 5 k-points): 24 s on 16 vCPUs (AMD EPYC).", "r²SCAN single point with independent-particle optics (9 atoms, 6×6×6 k-mesh, 63 bands, k·p interpolation between the k-points): 14 s on 4 vCPUs (AMD EPYC).", "r²SCAN single point with independent-particle optics (9 atoms, 6×6×6 k-mesh, 1 k-point for the optics, 13 empty bands): 7 s on 4 vCPUs (AMD EPYC).", "Together these used 7.8 vCPU-minutes."]}}